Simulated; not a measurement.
{"formula": "AgMg5O6", "space_group": "C2/m", "property": "band gap", "method": {"name": "HSE06, without phonons or spin–orbit coupling", "program": "dft", "known_error": "We have no test on such magnets, and in our tests on 44 magnetic insulators of 3d metals HSE06 missed the measured gap by 0.7 eV on average."}, "notes": ["Whether the gap is direct is judged in the zone of the magnetic cell, which is twice as large as the crystal's primitive cell and folds its bands.", "The remaining notes are on the crystal's structure and ground state.", "r²SCAN can choose the wrong magnetic order, or give one to a crystal that really has none."], "values": {"band_gap_eV": 2.1, "gap_type": "indirect", "least_direct_gap_eV": 2.17, "sizes_of_the_largest_moments_within_atomic_spheres_μB": {"Ag": 0.48, "O": 0.12}}, "structure": {"cell": {"a": 5.367, "b": 8.988, "c": 5.362, "beta": 112.58}, "sites": [["Ag", "2a", 0, 0, 0], ["Mg", "2d", 0, 0.5, 0.5], ["Mg", "4g", 0, 0.3361, 0], ["Mg", "4h", 0, 0.162, 0.5], ["O", "4i", 0.2742, 0, 0.7247], ["O", "8j", 0.2441, 0.3245, 0.7467]], "relaxed_in": "r²SCAN", "starting_structure": "a calculated one from the Alexandria database"}, "ground_state": {"method": "r²SCAN", "program": "dft", "energy_above_hull_meV_per_atom": 86, "band_gap_eV": 0.82, "magnetic_order": "antiferromagnetic"}, "run_times": {"this_property": ["HSE06 single point with band energies (24 atoms, 32 k-points, bands at 8 k-points, spin-polarised): 50 s on 16 vCPUs (AMD EPYC)."]}}